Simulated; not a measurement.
{"formula": "Y2PdO4", "space_group": "Pbca", "property": "phonon spectrum", "method": {"name": "harmonic phonons by finite displacements in r²SCAN", "program": "The DFT code for the forces and phonopy 4.13 for the interpolation, with our own scripts for the force constants and sums", "known_error": "In our tests of r²SCAN on insulators without moments, the highest optical frequency at Γ, without any longitudinal shift, was typically 1.3% from the measured one (91 crystals) and the entropy at 298 K 1.2% (62), with nine in ten within about 6 and 4%, but one soft polar mode was 30% too low."}, "notes": ["The force constants are from frozen waves at 8 distinct wavevectors, on a superlattice that is at least 11 Å across.", "The LO–TO splitting is from Born charges and ε∞ found by perturbation theory with r²SCAN.", "The optical frequencies at Γ are without the shift of the longitudinal modes.", "The sums over the modes are given whether or not the crystal survives to each temperature, and leave out anharmonicity and thermal expansion.", "An instability between the calculated wavevectors could be missed, as could a weak one to a uniform strain.", "The Debye temperature is that of a Debye spectrum with the same mean frequency, and can lie far from the usual one, which rests on the sound waves.", "Wavevectors q are in the reciprocal axes of the conventional cell."], "caution": "Some of these results are doubtful; see the notes after them.", "values": {"has_imaginary_modes": false, "highest_frequency_cm-1": 628, "optical_frequencies_at_gamma_cm-1": [26, 42, 65, 71, 85, 98, 102, 121, 132, 143, 144, 152, 152, 154, 158, 159, 163, 169, 173, 178, 178, 201, 203, 203, 206, 226, 244, 245, 253, 258, 258, 262, 263, 266, 281, 287, 293, 294, 297, 309, 326, 335, 337, 337, 344, 346, 347, 355, 365, 367, 376, 378, 379, 381, 388, 392, 403, 436, 443, 449, 465, 466, 467, 494, 520, 520, 525, 526, 555, 555, 557, 558, 561, 561, 574, 590, 591, 599, 599, 606, 607], "highest_longitudinal_frequency_at_gamma_cm-1": 628, "frequencies_at_zone_boundary_cm-1": {"q = (0, 0, 1/2)": [19, 19, 22, 22, 74, 74, 80, 80, 85, 85, 133, 133, 137, 137, 147, 147, 152, 152, 163, 163, 174, 174, 175, 175, 201, 201, 220, 220, 224, 224, 248, 248, 267, 267, 270, 270, 281, 281, 281, 281, 284, 284, 334, 334, 334, 334, 346, 346, 356, 356, 365, 365, 375, 375, 382, 382, 383, 383, 397, 397, 446, 446, 463, 463, 466, 466, 520, 520, 525, 525, 555, 555, 558, 558, 561, 561, 574, 574, 589, 589, 602, 602, 604, 604], "q = (1/2, 0, 0)": [26, 26, 85, 85, 114, 114, 114, 114, 126, 126, 134, 134, 138, 138, 154, 154, 160, 160, 161, 161, 183, 183, 184, 184, 194, 194, 209, 209, 215, 215, 233, 233, 234, 234, 258, 258, 261, 261, 282, 282, 304, 304, 307, 307, 339, 339, 346, 346, 360, 360, 369, 369, 396, 396, 400, 400, 422, 422, 432, 432, 454, 454, 454, 454, 461, 461, 466, 466, 546, 546, 547, 547, 562, 562, 563, 563, 572, 572, 574, 574, 597, 597, 612, 612], "q = (0, 1/2, 0)": [61, 61, 85, 85, 100, 100, 114, 114, 122, 122, 135, 135, 138, 138, 144, 144, 163, 163, 172, 172, 179, 179, 185, 185, 198, 198, 213, 213, 216, 216, 220, 220, 234, 234, 258, 258, 267, 267, 289, 289, 298, 298, 308, 308, 339, 339, 345, 345, 370, 370, 373, 373, 387, 387, 412, 412, 414, 414, 422, 422, 452, 452, 454, 454, 460, 460, 466, 466, 546, 546, 554, 554, 558, 558, 565, 565, 571, 571, 573, 573, 598, 598, 613, 613], "q = (1/2, 0, 1/2)": [76, 76, 76, 76, 108, 108, 108, 108, 124, 124, 124, 124, 146, 146, 146, 146, 169, 169, 169, 169, 177, 177, 177, 177, 201, 201, 201, 201, 226, 226, 226, 226, 245, 245, 245, 245, 283, 283, 283, 283, 296, 296, 296, 296, 343, 343, 343, 343, 367, 367, 367, 367, 397, 397, 397, 397, 428, 428, 428, 428, 454, 454, 454, 454, 463, 463, 463, 463, 546, 546, 546, 546, 563, 563, 563, 563, 573, 573, 573, 573, 604, 604, 604, 604], "q = (0, 1/2, 1/2)": [84, 84, 84, 84, 103, 103, 103, 103, 122, 122, 122, 122, 143, 143, 143, 143, 168, 168, 168, 168, 178, 178, 178, 178, 204, 204, 204, 204, 228, 228, 228, 228, 243, 243, 243, 243, 278, 278, 278, 278, 301, 301, 301, 301, 343, 343, 343, 343, 371, 371, 371, 371, 398, 398, 398, 398, 420, 420, 420, 420, 453, 453, 453, 453, 463, 463, 463, 463, 549, 549, 549, 549, 563, 563, 563, 563, 572, 572, 572, 572, 606, 606, 606, 606], "q = (1/2, 1/2, 0)": [90, 90, 90, 90, 118, 118, 118, 118, 128, 128, 128, 128, 137, 137, 137, 137, 144, 144, 144, 144, 151, 151, 151, 151, 209, 209, 209, 209, 232, 232, 232, 232, 253, 253, 253, 253, 276, 276, 276, 276, 312, 312, 312, 312, 360, 360, 360, 360, 385, 385, 385, 385, 409, 409, 409, 409, 454, 454, 454, 454, 456, 456, 456, 456, 476, 476, 476, 476, 537, 537, 537, 537, 541, 541, 541, 541, 548, 548, 548, 548, 597, 597, 597, 597], "q = (1/2, 1/2, 1/2)": [102, 102, 102, 102, 116, 116, 116, 116, 123, 123, 123, 123, 132, 132, 132, 132, 149, 149, 149, 149, 150, 150, 150, 150, 209, 209, 209, 209, 229, 229, 229, 229, 257, 257, 257, 257, 280, 280, 280, 280, 307, 307, 307, 307, 358, 358, 358, 358, 388, 388, 388, 388, 409, 409, 409, 409, 454, 454, 454, 454, 456, 456, 456, 456, 475, 475, 475, 475, 539, 539, 539, 539, 541, 541, 541, 541, 546, 546, 546, 546, 597, 597, 597, 597]}, "dispersion_cm-1": {"(ζ, 0, 0)": {"ζ = 0": [0, 0, 0, 26, 42, 65, 71, 85, 102, 107, 121, 132, 143, 144, 152, 152, 154, 158, 159, 163, 169, 173, 178, 178, 201, 203, 203, 207, 226, 244, 245, 253, 258, 259, 262, 263, 266, 281, 289, 293, 294, 297, 309, 326, 335, 337, 337, 344, 346, 347, 355, 365, 376, 378, 379, 380, 381, 392, 403, 436, 440, 443, 453, 465, 466, 467, 494, 520, 520, 525, 526, 555, 557, 558, 561, 561, 575, 590, 591, 597, 599, 606, 607, 627], "ζ = 1/4*": [15, 35, 47, 81, 94, 101, 105, 113, 116, 117, 120, 120, 126, 140, 142, 143, 155, 158, 163, 170, 178, 178, 182, 183, 190, 192, 196, 216, 227, 227, 236, 248, 256, 256, 259, 261, 267, 267, 277, 294, 297, 298, 308, 317, 335, 341, 344, 352, 353, 354, 359, 372, 376, 380, 383, 394, 395, 407, 419, 420, 450, 451, 467, 468, 469, 485, 491, 498, 507, 507, 538, 539, 559, 559, 561, 561, 585, 585, 590, 592, 597, 600, 608, 622], "ζ = 1/2": [26, 26, 85, 85, 114, 114, 114, 114, 126, 126, 134, 134, 138, 138, 154, 154, 160, 160, 161, 161, 183, 183, 184, 184, 194, 194, 209, 209, 215, 215, 233, 233, 234, 234, 258, 258, 261, 261, 282, 282, 304, 304, 307, 307, 339, 339, 346, 346, 360, 360, 369, 369, 396, 396, 400, 400, 422, 422, 432, 432, 454, 454, 454, 454, 461, 461, 466, 466, 546, 546, 547, 547, 562, 562, 563, 563, 572, 572, 574, 574, 597, 597, 612, 612]}, "(0, ζ, 0)": {"ζ = 0": [0, 0, 0, 26, 42, 65, 71, 91, 98, 106, 121, 132, 143, 144, 152, 152, 154, 158, 159, 163, 169, 173, 178, 178, 201, 203, 203, 206, 226, 245, 246, 253, 258, 258, 262, 263, 266, 281, 287, 293, 294, 297, 309, 331, 335, 337, 337, 344, 346, 347, 355, 365, 367, 376, 378, 379, 388, 390, 403, 436, 443, 449, 449, 466, 466, 467, 494, 520, 520, 525, 526, 555, 555, 557, 561, 561, 575, 590, 591, 599, 599, 606, 607, 628], "ζ = 1/4*": [29, 45, 64, 78, 92, 104, 106, 107, 113, 115, 116, 120, 136, 141, 141, 143, 145, 155, 160, 172, 176, 179, 182, 183, 187, 197, 201, 218, 227, 229, 238, 240, 248, 256, 265, 266, 269, 271, 273, 293, 298, 302, 308, 314, 335, 341, 344, 350, 359, 364, 366, 368, 371, 376, 382, 385, 388, 399, 428, 435, 441, 445, 467, 468, 472, 485, 491, 501, 501, 502, 542, 546, 556, 557, 562, 562, 581, 588, 589, 595, 597, 598, 610, 623], "ζ = 1/2": [61, 61, 85, 85, 100, 100, 114, 114, 122, 122, 135, 135, 138, 138, 144, 144, 163, 163, 172, 172, 179, 179, 185, 185, 198, 198, 213, 213, 216, 216, 220, 220, 234, 234, 258, 258, 267, 267, 289, 289, 298, 298, 308, 308, 339, 339, 345, 345, 370, 370, 373, 373, 387, 387, 412, 412, 414, 414, 422, 422, 452, 452, 454, 454, 460, 460, 466, 466, 546, 546, 554, 554, 558, 558, 565, 565, 571, 571, 573, 573, 598, 598, 613, 613]}, "(0, 0, ζ)": {"ζ = 0": [0, 0, 0, 26, 42, 65, 72, 85, 98, 102, 122, 132, 143, 144, 152, 152, 154, 158, 159, 163, 169, 173, 178, 179, 201, 203, 204, 206, 226, 244, 245, 253, 258, 258, 262, 263, 266, 283, 287, 293, 294, 309, 326, 334, 335, 337, 337, 346, 347, 355, 365, 367, 376, 378, 379, 381, 382, 388, 392, 403, 443, 449, 461, 465, 466, 467, 520, 520, 525, 525, 555, 555, 557, 558, 561, 561, 574, 575, 590, 591, 599, 599, 606, 607], "ζ = 1/4*": [8, 13, 25, 33, 42, 73, 74, 83, 94, 96, 124, 134, 142, 143, 150, 151, 152, 152, 160, 163, 170, 173, 177, 178, 201, 202, 209, 212, 232, 237, 237, 254, 263, 264, 265, 266, 268, 282, 285, 288, 289, 299, 330, 334, 335, 336, 340, 348, 352, 356, 362, 367, 376, 376, 379, 383, 383, 386, 394, 401, 444, 448, 462, 464, 466, 467, 520, 520, 525, 525, 555, 555, 557, 558, 561, 561, 574, 574, 589, 590, 600, 600, 605, 606], "ζ = 1/2": [19, 19, 22, 22, 74, 74, 80, 80, 85, 85, 133, 133, 137, 137, 147, 147, 152, 152, 163, 163, 174, 174, 175, 175, 201, 201, 220, 220, 224, 224, 248, 248, 267, 267, 270, 270, 281, 281, 281, 281, 284, 284, 334, 334, 334, 334, 346, 346, 356, 356, 365, 365, 375, 375, 382, 382, 383, 383, 397, 397, 446, 446, 463, 463, 466, 466, 520, 520, 525, 525, 555, 555, 558, 558, 561, 561, 574, 574, 589, 589, 602, 602, 604, 604]}}, "density_of_states": {"bin_width_cm-1": 40, "percent_of_modes": [1, 3, 7, 12, 8, 7, 8, 6, 5, 9, 6, 8, 3, 8, 7, 3]}, "mean_frequency_cm-1": 322, "mean_frequency_by_element_cm-1": {"Y": 193, "Pd": 182, "O": 423}, "debye_temperature_of_the_mean_frequency_K": 619, "widest_gap_cm-1": 0, "zero_point_energy_meV_per_atom": 60.0, "vibrational_free_energy_meV_per_atom": {"50 K": 60, "100 K": 58, "200 K": 48, "298 K": 31, "600 K": -61, "1000 K": -238}, "vibrational_entropy_J_per_K_mol_atoms": {"50 K": 1.3, "100 K": 5.1, "200 K": 13.6, "298 K": 20.8, "600 K": 36.2, "1000 K": 48.5}, "isochoric_heat_capacity_J_per_K_mol_atoms": {"50 K": 3.0, "100 K": 8.4, "200 K": 16.1, "298 K": 19.9, "600 K": 23.5, "1000 K": 24.4}, "isochoric_specific_heat_at_298_K_J_per_g_K": 0.401, "mean_on_site_force_constant_N_per_m": {"Y": 236, "Pd": 287, "O": 184}, "rms_displacement_along_one_axis_at_298_K_Å": null, "rms_displacement_along_one_axis_at_0_K_Å": {"Y": 0.036, "Pd": 0.034, "O": 0.055}, "rms_displacement_by_axis_at_298_K_Å": null}, "structure": {"cell": {"a": 5.54, "b": 5.563, "c": 11.919}, "sites": [["Y", "8c", 0.0089, 0.0382, 0.3416], ["Pd", "4a", 0, 0, 0], ["O", "8c", 0.1801, 0.6809, 0.9902], ["O", "8c", 0.2421, 0.211, 0.7439]], "relaxed_in": "r²SCAN", "starting_structure": "a calculated one from the Open Quantum Materials Database"}, "ground_state": {"method": "r²SCAN", "program": "dft", "energy_above_hull_meV_per_atom": 16, "magnetic_order": "none"}, "notes_on_the_results": {"notes": ["The zone's boundary is listed only where a wave doubles the cell. The softest mode there has 56% of its kinetic energy on Y, 24% on Pd and 19% on O, and moves the atoms mostly along a.", "The spectrum has no gap wider than 6 cm⁻¹.", "In the interpolation, a few waves near zero frequency give 10% of the atoms' mass-weighted mean square displacement when warm. So the displacements at 298 K are unsettled and may be far off, and those at 0 K and the sums at 50 to 200 K are less sure than the rest.", "The dispersion's lines are in the reciprocal axes of the conventional cell, and run from Γ up to the wave that doubles the primitive cell. A point with * is interpolated, which is least sure for the lowest branches, and can make a real mode imaginary. At ζ = 0 the longitudinal modes have their shift for that direction. Here the interpolation may well make the lowest modes too soft.", "The remaining notes are on the crystal's structure and ground state.", "In our tests on compounds of Rh, Ir, Pd, Pt or Au with oxygen or a halogen, so narrow a gap in r²SCAN was typically 45 to 65% narrower than HSE06's, which may itself be too wide."]}, "run_times": {"this_property": ["r²SCAN single point, 103 runs: from 25 s (28 atoms, 144 k-points) to 4.5 min (56 atoms, 72 k-points) on 16 vCPUs, summing to 2.7 h.", "r²SCAN DFPT permittivity and Born charges with their ground state (28 atoms, 100 k-points, further k-points of its own for the field's response): 3.3 min on 16 vCPUs (AMD EPYC).", "phonopy, phonon spectrum and thermal properties from given force constants (28 atoms): 6 s on 4 vCPUs (AMD EPYC).", "phonopy, phonon density of states from given force constants (28 atoms): 3 s on 4 vCPUs (AMD EPYC).", "phonopy, phonon dispersion from given force constants (28 atoms): 2 s on 4 vCPUs (AMD EPYC).", "Together these used 45 vCPU-hours."]}}